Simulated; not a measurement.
{"material": "amorphous SiO₂/largely crystalline HfO₂ with an oxide layer of 75% V and 25% La", "family": "dipole layers between amorphous silica and largely crystalline hafnia", "design": {"dopant": "La", "codopant": "V", "share": 75}, "added_cations_1e14_per_cm2": {"La": 1.81, "V": 5.44}, "method": "Learned potentials made this structure. NEP89 quenched the two films, and PET-MAD relaxed them, and then, with every mass set to 25 u, melted the middle of the stack at 5000 K, held it at 3200 K for 4.5 ps, cooled it to 1400 K in 9 ps and then to 100 K, and relaxed it. r²SCAN at 500 eV (PAW, Γ point, dipole correction) then relaxed it for up to 12 steps, towards 0.12 eV/Å. Atoms tagged 0 stayed where the potentials put them, and those tagged 2 moved as one body. The undoped stacks' and crystalline oxides' values were calculated beforehand in the DFT code, with the same PAW files. A threshold shift is the vacuum step of a blank, which is the same stack with a layer of HfO₂, less this stack's.", "check_against_measurements": "This method missed its check: for six elements, differences between mean shifts were 0.32 V off, where 0.25 was allowed and predicting no change gives 0.44. That supports a large change's direction, and not its size. The other quantities are unchecked. No measured shift was compared for V.", "limits": "There is no silicon channel, gate metal or fixed charge, and the layer was put at the interface by hand. The potentials have no explicit long-range electrostatics. PET-MAD's energies favour large dipoles more than r²SCAN's do, so it probably exaggerates differences between layers. The slab's free faces can set its gap. The melt's height is fixed by an assumed volume for each oxide, which the added thickness mostly repeats.", "note": "This is one small glass. Its step scatters from glass to glass by 0.6 to 1.2 V, depending on the layer, so only the mean of many is a prediction. A state's shares are as the DFT code divides it among the atoms, and another division would give other shares.", "zero_of_the_shifts": "The blank only adds HfO₂ to HfO₂, which should shift nothing, yet its vacuum step lies 0.26 ± 0.05 V from that of the stack with no layer, for an unknown cause. So the zero of these shifts is unsure by about that much, and those from the blank were mostly more negative than the measured ones.", "threshold_shift_of_all_cells_V": {"mean": -0.343, "standard_error": 0.073, "cells": 127, "mean_from_the_stack_with_no_layer": -0.077}, "r2SCAN": {"vacuum_step_hafnia_less_silica_eV": -1.567, "slab_gap_eV": 1.61, "highest_filled_state_shares": {"O": 0.94, "Si": 0.0, "Hf": 0.06, "V": 0.0, "La": 0.0}, "lowest_empty_state_shares": {"O": 0.2, "Si": 0.0, "Hf": 0.02, "V": 0.78, "La": 0.0}, "threshold_shift_V": 0.277, "largest_force_left_eV_per_angstrom": 0.079, "dopants": {"La": {"effective_coordination_number": 5.69, "oxygen_bond_angstrom": 2.43, "share_of_its_oxygens_on_Si": 0.64, "share_of_its_oxygens_on_Hf": 0.09}, "V": {"effective_coordination_number": 4.04, "oxygen_bond_angstrom": 1.742, "share_of_its_oxygens_on_Si": 0.14, "share_of_its_oxygens_on_Hf": 0.52}}, "Si_O_Si_bridges": 43, "oxygens_on_one_Si": 10, "O_O_bonds": 0}, "structure_from_the_learned_potentials": {"cell_angstrom": [10.5, 10.5, 30.0], "elements": "O Si O Si O O O Si Si Si Si O O O O O O O Si O O O O O O O O Si Si O O O Si Si Si Si O O O O O Si O Si Si O O Si O O O Si Si Si O O Si O O O O O O O O O O Si Si O O Si O O O Hf Hf O O O O Hf Hf O O Hf O O O Hf Hf O Hf O O O O O O Hf Hf Hf O Hf Hf O O O O O O O O O Hf Hf Hf O O O O Hf Hf O O O Hf O O Hf O Hf Hf O Hf O O O O Hf O O O O V V O La O O O La O O O V O O O O O O O V V O O O V O", "tags": "00011100100010000111001100100010110000110000111000011111110011111011111012211122112222122111112111222211121111111112222122222211112121212212222211111111111111111111111111", "positions_angstrom": [[5.39, 8.342, 5.934], [2.246, 3.444, 6.018], [2.34, 6.485, 8.002], [3.572, 9.023, 10.925], [9.028, 4.861, 10.848], [5.992, 10.454, 12.793], [1.194, 2.421, 5.3], [0.856, 8.887, 6.516], [7.385, 4.461, 10.142], [4.861, 2.137, 6.632], [2.404, 6.354, 6.373], [0.125, 1.775, 7.626], [9.684, 9.408, 10.319], [1.341, 10.381, 6.079], [5.27, 7.155, 8.25], [6.27, 3.005, 6.644], [5.158, 4.375, 8.493], [3.67, 3.413, 10.527], [1.813, 0.875, 11.113], [5.515, 8.204, 14.097], [3.773, 2.955, 5.726], [7.704, 4.504, 8.528], [8.693, 10.158, 12.668], [5.776, 3.606, 13.825], [3.962, 6.274, 6.004], [1.108, 8.76, 8.114], [2.505, 8.008, 10.237], [6.443, 4.4, 7.497], [5.823, 9.786, 6.548], [7.312, 9.922, 5.959], [7.423, 0.268, 10.514], [1.628, 7.661, 5.778], [6.807, 2.222, 16.514], [7.317, 3.144, 13.726], [0.986, 2.712, 8.606], [5.941, 8.342, 9.105], [6.418, 5.698, 6.505], [5.719, 9.681, 8.177], [3.102, 0.034, 10.574], [9.963, 7.916, 12.462], [4.353, 1.982, 8.184], [0.433, 1.247, 6.122], [5.031, 0.62, 6.074], [8.786, 10.09, 6.512], [9.984, 9.418, 11.929], [5.061, 8.597, 10.437], [3.684, 9.06, 12.551], [1.553, 7.498, 9.016], [9.752, 8.802, 6.249], [9.444, 0.815, 5.66], [1.853, 4.984, 5.683], [2.614, 3.594, 11.814], [0.135, 5.03, 10.363], [4.823, 9.607, 13.571], [0.817, 10.375, 11.936], [2.164, 2.06, 12.157], [7.399, 0.497, 12.145], [6.353, 3.089, 10.205], [0.121, 3.906, 9.253], [8.699, 10.322, 8.127], [7.51, 8.311, 9.482], [6.681, 5.644, 10.938], [7.742, 2.462, 15.175], [0.417, 6.528, 9.752], [1.337, 1.68, 9.794], [2.088, 3.343, 7.617], [1.338, 4.573, 11.393], [8.318, 9.758, 9.579], [4.841, 3.101, 9.43], [8.265, 4.47, 13.681], [7.583, 2.055, 12.55], [5.295, 6.881, 6.648], [8.854, 4.129, 20.9], [7.846, 0.573, 24.696], [7.518, 9.323, 22.882], [7.377, 7.448, 19.268], [7.415, 0.702, 19.497], [0.961, 9.22, 19.114], [10.286, 0.578, 24.645], [4.989, 9.329, 22.686], [3.62, 7.469, 20.919], [4.124, 3.633, 14.928], [1.155, 4.072, 23.171], [2.595, 4.071, 24.697], [5.036, 7.577, 24.644], [8.991, 5.823, 24.271], [6.162, 4.115, 21.089], [7.846, 4.072, 24.7], [2.268, 2.322, 22.883], [10.156, 2.402, 20.576], [2.219, 7.605, 19.489], [10.47, 4.204, 17.293], [7.445, 4.027, 19.424], [7.186, 9.571, 15.456], [2.596, 0.572, 24.697], [3.693, 4.033, 20.421], [6.202, 5.777, 19.107], [8.849, 9.75, 18.748], [7.518, 2.324, 22.884], [3.74, 5.822, 24.272], [3.741, 9.321, 24.271], [6.405, 4.074, 23.172], [7.364, 0.861, 17.283], [10.081, 5.733, 20.492], [10.031, 9.404, 20.554], [2.268, 9.323, 22.883], [3.204, 4.104, 13.222], [6.154, 7.555, 21.003], [5.173, 7.794, 16.771], [0.82, 4.08, 20.959], [0.925, 0.659, 20.852], [7.504, 6.819, 14.882], [6.356, 9.33, 19.196], [0.913, 6.134, 18.773], [4.705, 2.378, 20.653], [1.154, 0.573, 23.172], [8.992, 2.323, 24.273], [10.286, 4.078, 24.641], [10.24, 2.33, 22.687], [8.678, 5.684, 18.875], [7.846, 7.572, 24.696], [1.156, 7.573, 23.169], [8.991, 9.322, 24.272], [2.595, 7.571, 24.695], [10.24, 9.332, 22.685], [10.239, 5.832, 22.686], [4.852, 9.29, 20.557], [3.485, 9.125, 19.019], [8.924, 7.646, 20.527], [4.756, 5.723, 20.577], [2.268, 5.821, 22.882], [2.25, 0.327, 19.056], [6.405, 7.573, 23.171], [6.101, 0.532, 21.094], [6.405, 0.572, 23.17], [9.723, 9.687, 16.229], [7.518, 5.822, 22.885], [10.287, 7.578, 24.642], [2.475, 7.015, 16.679], [3.741, 2.322, 24.273], [4.99, 2.328, 22.688], [5.036, 4.077, 24.644], [5.036, 0.574, 24.643], [4.989, 5.831, 22.687], [1.032, 5.678, 17.007], [6.529, 8.039, 15.535], [7.156, 3.622, 17.318], [8.089, 6.568, 12.463], [3.605, 0.667, 20.547], [4.212, 10.369, 14.867], [0.896, 7.507, 21.048], [8.521, 4.99, 16.069], [2.091, 4.456, 16.259], [8.734, 2.353, 19.154], [10.464, 6.423, 16.031], [4.048, 6.517, 17.032], [1.208, 2.077, 18.472], [6.128, 2.33, 19.268], [8.872, 0.554, 20.919], [5.264, 2.213, 16.029], [2.71, 2.227, 15.772], [0.072, 2.029, 15.956], [4.622, 5.243, 16.048], [3.47, 0.71, 16.329], [1.105, 2.808, 16.847], [3.717, 6.208, 18.704], [3.949, 1.031, 17.923], [7.754, 7.917, 17.222], [8.376, 9.661, 17.011], [2.132, 10.379, 16.787]]}, "structure_after_r2SCAN": {"cell_angstrom": [10.5, 10.5, 30.0], "elements": "O Si O Si O O O Si Si Si Si O O O O O O O Si O O O O O O O O Si Si O O O Si Si Si Si O O O O O Si O Si Si O O Si O O O Si Si Si O O Si O O O O O O O O O O Si Si O O Si O O O Hf Hf O O O O Hf Hf O O Hf O O O Hf Hf O Hf O O O O O O Hf Hf Hf O Hf Hf O O O O O O O O O Hf Hf Hf O O O O Hf Hf O O O Hf O O Hf O Hf Hf O Hf O O O O Hf O O O O V V O La O O O La O O O V O O O O O O O V V O O O V O", "tags": "00011100100010000111001100100010110000110000111000011111110011111011111012211122112222122111112111222211121111111112222122222211112121212212222211111111111111111111111111", "positions_angstrom": [[5.39, 8.342, 5.934], [2.246, 3.444, 6.018], [2.34, 6.485, 8.002], [3.61, 8.996, 10.976], [8.997, 4.902, 10.782], [6.105, 10.481, 12.66], [1.194, 2.421, 5.3], [0.856, 8.887, 6.516], [7.379, 4.465, 10.126], [4.861, 2.137, 6.632], [2.404, 6.354, 6.373], [0.125, 1.775, 7.626], [9.734, 9.341, 10.277], [1.341, 10.381, 6.079], [5.27, 7.155, 8.25], [6.27, 3.005, 6.644], [5.158, 4.375, 8.493], [3.649, 3.416, 10.483], [1.861, 0.887, 11.115], [6.026, 8.147, 13.901], [3.773, 2.955, 5.726], [7.704, 4.504, 8.528], [8.774, 10.182, 12.578], [5.896, 3.604, 13.536], [3.962, 6.274, 6.004], [1.108, 8.76, 8.114], [2.512, 8.035, 10.242], [6.443, 4.4, 7.497], [5.823, 9.786, 6.548], [7.312, 9.922, 5.959], [7.479, 0.247, 10.414], [1.628, 7.661, 5.778], [7.142, 2.374, 16.287], [7.436, 3.179, 13.446], [0.986, 2.712, 8.606], [5.941, 8.342, 9.105], [6.418, 5.698, 6.505], [5.719, 9.681, 8.177], [3.184, 0.036, 10.686], [9.976, 7.901, 12.436], [4.353, 1.982, 8.184], [0.433, 1.247, 6.122], [5.031, 0.62, 6.074], [8.786, 10.09, 6.512], [10.048, 9.392, 11.885], [5.087, 8.582, 10.444], [3.861, 8.946, 12.602], [1.553, 7.498, 9.016], [9.752, 8.802, 6.249], [9.444, 0.815, 5.66], [1.853, 4.984, 5.683], [2.618, 3.622, 11.777], [0.114, 5.041, 10.352], [5.127, 9.473, 13.49], [0.872, 10.35, 11.895], [2.161, 2.095, 12.153], [7.502, 0.512, 12.017], [6.346, 3.09, 10.197], [0.121, 3.906, 9.253], [8.699, 10.322, 8.127], [7.518, 8.277, 9.474], [6.633, 5.655, 10.871], [7.965, 2.502, 14.86], [0.42, 6.534, 9.744], [1.389, 1.665, 9.775], [2.088, 3.343, 7.617], [1.311, 4.582, 11.397], [8.366, 9.702, 9.547], [4.843, 3.097, 9.418], [8.372, 4.503, 13.376], [7.728, 2.082, 12.306], [5.295, 6.881, 6.648], [9.354, 4.237, 20.621], [8.362, 0.697, 24.417], [8.034, 9.447, 22.604], [7.88, 7.564, 19.005], [7.908, 0.845, 19.218], [1.449, 9.333, 18.897], [10.803, 0.702, 24.366], [5.506, 9.454, 22.407], [4.148, 7.593, 20.666], [4.347, 3.72, 14.768], [1.672, 4.197, 22.892], [3.112, 4.196, 24.419], [5.553, 7.702, 24.366], [9.508, 5.948, 23.992], [6.678, 4.235, 20.796], [8.362, 4.197, 24.421], [2.785, 2.447, 22.605], [10.639, 2.544, 20.294], [2.73, 7.744, 19.268], [11.046, 4.367, 17.258], [7.951, 4.177, 19.121], [7.705, 9.607, 15.168], [3.112, 0.696, 24.418], [4.201, 4.155, 20.141], [6.669, 5.913, 18.803], [9.351, 9.936, 18.447], [8.034, 2.449, 22.605], [4.257, 5.947, 23.994], [4.258, 9.446, 23.992], [6.922, 4.199, 22.894], [7.769, 1.005, 16.994], [10.578, 5.866, 20.232], [10.504, 9.545, 20.293], [2.784, 9.447, 22.604], [3.285, 4.17, 13.136], [6.674, 7.674, 20.726], [5.674, 7.883, 16.58], [1.324, 4.216, 20.655], [1.427, 0.8, 20.594], [8.009, 6.761, 14.843], [6.852, 9.473, 18.937], [1.364, 6.374, 18.487], [5.223, 2.508, 20.372], [1.671, 0.698, 22.893], [9.508, 2.448, 23.994], [10.803, 4.203, 24.363], [10.757, 2.454, 22.408], [9.164, 5.842, 18.673], [8.363, 7.697, 24.418], [1.672, 7.698, 22.89], [9.508, 9.447, 23.993], [3.112, 7.696, 24.417], [10.756, 9.457, 22.407], [10.756, 5.956, 22.407], [5.362, 9.428, 20.287], [3.971, 9.26, 18.78], [9.423, 7.81, 20.265], [5.263, 5.838, 20.302], [2.784, 5.946, 22.604], [2.705, 0.447, 18.843], [6.922, 7.698, 22.893], [6.612, 0.687, 20.813], [6.921, 0.697, 22.892], [10.186, 9.997, 15.935], [8.035, 5.947, 22.606], [10.803, 7.702, 24.363], [2.953, 7.093, 16.361], [4.257, 2.446, 23.994], [5.507, 2.453, 22.41], [5.552, 4.202, 24.365], [5.553, 0.699, 24.365], [5.506, 5.956, 22.409], [1.534, 5.853, 16.777], [7.108, 8.057, 15.424], [7.696, 3.76, 16.997], [7.978, 6.708, 12.346], [4.114, 0.804, 20.287], [4.644, 10.256, 14.835], [1.403, 7.603, 20.794], [9.255, 4.678, 15.554], [2.556, 4.508, 16.045], [9.219, 2.486, 18.862], [10.919, 6.46, 15.771], [4.535, 6.616, 16.788], [1.594, 2.113, 18.148], [6.607, 2.466, 18.937], [9.366, 0.7, 20.648], [5.583, 2.412, 15.893], [3.014, 2.222, 15.515], [0.333, 2.525, 15.592], [5.046, 5.333, 15.819], [3.825, 0.725, 16.126], [1.516, 2.968, 16.589], [4.152, 6.3, 18.447], [4.352, 1.134, 17.676], [8.236, 8.127, 17.002], [8.837, 9.904, 16.711], [2.513, 10.389, 16.614]]}, "run_times": ["melt and quench of 2 cells with the learned potential PET-MAD, 64 runs (170 atoms): 3,049 to 9,246 s each on 4 vCPUs (AMD EPYC).", "r²SCAN relaxation, 128 runs (170 atoms): 120 to 1,245 s each on 16 vCPUs (AMD EPYC, Intel Xeon).", "HSE06 single point, 4 runs (170 atoms): 857 to 1,393 s each on 16 vCPUs (AMD EPYC, Intel Xeon)."]}